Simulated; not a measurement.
{"material": "amorphous SiO₂/largely crystalline HfO₂ with an oxide layer of 75% P and 25% Sr", "family": "dipole layers between amorphous silica and largely crystalline hafnia", "design": {"dopant": "Sr", "codopant": "P", "share": 75}, "added_cations_1e14_per_cm2": {"P": 5.44, "Sr": 1.81}, "method": "Learned potentials made this structure. NEP89 quenched the two films, and PET-MAD relaxed them, and then, with every mass set to 25 u, melted the middle of the stack at 5000 K, held it at 3200 K for 4.5 ps, cooled it to 1400 K in 9 ps and then to 100 K, and relaxed it. r²SCAN at 500 eV (PAW, Γ point, dipole correction) then relaxed it for up to 12 steps, towards 0.12 eV/Å. Atoms tagged 0 stayed where the potentials put them, and those tagged 2 moved as one body. The undoped stacks' and crystalline oxides' values were calculated beforehand in the DFT code, with the same PAW files. A threshold shift is the vacuum step of a blank, which is the same stack with a layer of HfO₂, less this stack's. In trials with P alone, no chain of bonds joined the silica to the hafnia in 3 of 16 cells. The shift of such a cell is that of two separate faces with the oxide between them, and not of a bonded gate stack.", "check_against_measurements": "This method missed its check: for six elements, differences between mean shifts were 0.32 V off, where 0.25 was allowed and predicting no change gives 0.44. That supports a large change's direction, and not its size. The other quantities are unchecked. No measured shift was compared for P. Measured with Sr alone, in other stacks: the most negative of five caps of unknown dose (Kirsch et al., Applied Physics Letters, 2008), whose shifts were 0.25 to 0.6 V in size (Sivasubramani et al., VLSI Symposium 2007).", "limits": "There is no silicon channel, gate metal or fixed charge, and the layer was put at the interface by hand. The potentials have no explicit long-range electrostatics. PET-MAD's energies favour large dipoles more than r²SCAN's do, so it probably exaggerates differences between layers. The slab's free faces can set its gap. The melt's height is fixed by an assumed volume for each oxide, which the added thickness mostly repeats.", "note": "This is one small glass. Its step scatters from glass to glass by 0.6 to 1.2 V, depending on the layer, so only the mean of many is a prediction. A state's shares are as the DFT code divides it among the atoms, and another division would give other shares.", "zero_of_the_shifts": "The blank only adds HfO₂ to HfO₂, which should shift nothing, yet its vacuum step lies 0.26 ± 0.05 V from that of the stack with no layer, for an unknown cause. So the zero of these shifts is unsure by about that much, and those from the blank were mostly more negative than the measured ones.", "threshold_shift_of_all_cells_V": {"mean": -0.526, "standard_error": 0.096, "cells": 126, "mean_from_the_stack_with_no_layer": -0.262}, "r2SCAN": {"vacuum_step_hafnia_less_silica_eV": -1.226, "slab_gap_eV": 3.904, "highest_filled_state_shares": {"O": 0.94, "Si": 0.0, "Hf": 0.06, "P": 0.0, "Sr": 0.0}, "lowest_empty_state_shares": {"O": 0.46, "Si": 0.0, "Hf": 0.54, "P": 0.0, "Sr": 0.0}, "threshold_shift_V": -0.236, "largest_force_left_eV_per_angstrom": 0.082, "dopants": {"P": {"effective_coordination_number": 3.92, "oxygen_bond_angstrom": 1.536, "share_of_its_oxygens_on_Si": 0.38, "share_of_its_oxygens_on_Hf": 0.46}, "Sr": {"effective_coordination_number": 5.57, "oxygen_bond_angstrom": 2.558, "share_of_its_oxygens_on_Si": 0.08, "share_of_its_oxygens_on_Hf": 0.67}}, "Si_O_Si_bridges": 43, "oxygens_on_one_Si": 11, "O_O_bonds": 0}, "structure_from_the_learned_potentials": {"cell_angstrom": [10.5, 10.5, 30.0], "elements": "O Si O O O O O O O O O O O Si Si Si O O Si Si O O O O Si Si O Si Si O Si O Si O O O O Si O Si Si O O O Si O O O O O Si O O O O O O O Si O Si O Si O O Si Si Si Si O O O Hf O O Hf Hf O O O O O O O O O O O O Hf O O O Hf O Hf O O O O O O Hf O Hf O O Hf Hf Hf O O Hf O O O Hf Hf O O O O Hf O Hf Hf O Hf O Hf O Hf O O Hf Hf O O O Hf O O O Hf P O Sr O O O O O P O Sr O O O O O P O O P P P O O O", "tags": "0110011100010000110011011111000110010011100000101001011000011110001100111112112222211121222111121121222111221121222211221121212211222112221112121111111111111111111111111", "positions_angstrom": [[9.02, 7.674, 6.075], [9.977, 7.848, 11.25], [5.244, 8.405, 11.944], [6.569, 7.898, 8.685], [5.704, 0.952, 7.727], [4.422, 6.156, 12.83], [8.835, 3.442, 19.066], [2.606, 1.507, 9.937], [7.184, 9.766, 6.137], [5.627, 4.313, 5.509], [6.888, 3.154, 7.394], [1.391, 3.42, 10.719], [9.786, 10.264, 6.035], [10.114, 6.482, 6.413], [3.222, 9.884, 6.355], [6.782, 3.162, 5.766], [3.702, 1.564, 17.176], [4.238, 8.922, 16.937], [4.653, 4.762, 6.775], [9.652, 3.538, 6.05], [5.602, 6.2, 10.397], [0.641, 7.314, 10.317], [3.261, 10.345, 7.907], [5.72, 2.753, 9.794], [5.852, 3.607, 14.008], [2.067, 7.84, 9.749], [1.948, 9.446, 9.767], [5.026, 6.271, 14.351], [9.175, 4.836, 8.672], [6.327, 1.685, 5.275], [5.993, 0.391, 6.203], [7.397, 9.92, 10.377], [5.539, 8.989, 13.448], [0.166, 2.249, 5.908], [3.303, 5.57, 6.35], [1.355, 5.654, 12.057], [5.41, 5.811, 7.741], [2.508, 6.942, 6.767], [4.335, 9.787, 14.1], [5.419, 2.465, 11.364], [7.812, 8.712, 9.398], [2.224, 7.022, 8.36], [3.272, 8.268, 6.275], [9.987, 6.098, 8.005], [8.67, 9.215, 6.566], [1.891, 0.118, 5.734], [8.592, 7.707, 10.444], [4.352, 3.371, 7.611], [6.218, 1.15, 11.788], [10.084, 5.055, 5.603], [0.534, 0.724, 6.438], [9.781, 4.648, 10.168], [1.067, 7.062, 6.056], [2.034, 3.048, 13.018], [6.046, 3.565, 12.403], [8.748, 9.251, 8.187], [8.274, 3.358, 5.194], [9.363, 3.619, 7.633], [5.638, 2.512, 8.2], [3.874, 2.301, 11.727], [7.396, 0.095, 11.849], [6.149, 5.096, 14.532], [0.384, 4.474, 11.316], [4.597, 10.316, 5.635], [0.81, 0.624, 8.067], [6.348, 6.304, 8.941], [2.246, 2.214, 11.418], [4.628, 6.994, 11.442], [2.168, 0.381, 8.957], [7.698, 5.417, 8.936], [9.636, 3.671, 16.638], [3.239, 7.312, 10.712], [2.44, 5.433, 16.653], [0.54, 8.162, 18.69], [7.296, 8.857, 21.197], [1.989, 0.84, 24.373], [2.21, 0.373, 20.784], [5.611, 9.047, 19.023], [3.738, 7.239, 24.805], [3.738, 10.046, 24.746], [7.236, 10.048, 24.754], [7.239, 1.989, 24.804], [3.738, 4.797, 24.751], [2.38, 2.196, 19.976], [7.274, 3.467, 21.158], [0.938, 1.097, 11.781], [8.978, 4.843, 22.797], [9.648, 6.402, 19.759], [8.987, 7.564, 22.99], [8.987, 0.842, 24.376], [5.486, 10.091, 22.792], [6.847, 2.197, 17.375], [10.457, 10.453, 13.803], [5.721, 10.076, 20.65], [0.029, 8.334, 21.094], [1.988, 6.091, 24.378], [10.494, 1.791, 18.009], [8.885, 0.842, 12.041], [8.977, 10.092, 22.792], [1.476, 10.274, 16.495], [7.236, 4.799, 24.759], [5.487, 4.843, 22.797], [5.489, 0.842, 24.377], [2.559, 7.027, 17.648], [5.395, 5.265, 20.624], [3.729, 4.006, 21.114], [3.738, 1.987, 24.804], [0.239, 3.428, 23.278], [0.505, 10.212, 18.194], [1.886, 4.423, 20.347], [1.986, 4.839, 22.795], [5.165, 1.386, 19.826], [3.74, 8.677, 23.275], [1.989, 2.312, 22.986], [5.488, 7.564, 22.992], [1.985, 10.088, 22.79], [3.542, 10.478, 15.941], [8.79, 4.844, 20.73], [0.236, 10.046, 24.743], [0.239, 7.239, 24.804], [3.77, 9.414, 21.07], [0.292, 0.306, 20.363], [0.239, 8.676, 23.274], [1.565, 6.466, 20.301], [7.238, 3.432, 23.281], [8.924, 9.887, 20.542], [7.24, 7.24, 24.806], [3.739, 3.428, 23.277], [0.183, 3.836, 21.189], [6.975, 2.437, 19.416], [0.24, 1.988, 24.803], [8.987, 6.093, 24.381], [5.49, 2.314, 22.992], [7.218, 5.998, 20.7], [3.684, 8.264, 18.771], [5.489, 6.092, 24.382], [8.988, 2.316, 22.99], [0.237, 4.797, 24.749], [5.604, 3.905, 19.098], [3.921, 2.639, 18.726], [9.0, 9.746, 18.57], [1.988, 7.562, 22.988], [0.8, 6.007, 14.624], [7.238, 8.681, 23.278], [10.047, 3.287, 18.02], [9.942, 7.076, 12.718], [0.047, 1.722, 15.399], [3.061, 4.409, 18.273], [5.791, 0.495, 15.9], [4.392, 6.711, 19.868], [2.085, 3.638, 15.432], [5.848, 7.695, 14.479], [2.784, 2.831, 14.347], [2.638, 1.354, 14.61], [6.798, 9.021, 16.939], [3.903, 5.979, 15.459], [10.276, 9.414, 11.52], [7.027, 9.688, 13.153], [4.283, 3.241, 14.328], [0.636, 4.216, 18.575], [10.316, 0.218, 12.364], [8.254, 0.779, 15.852], [10.019, 4.525, 12.801], [6.938, 1.496, 16.004], [0.324, 5.854, 13.24], [0.344, 7.327, 19.934], [7.537, 0.799, 20.442], [6.796, 2.574, 14.845], [2.4, 9.954, 19.038]]}, "structure_after_r2SCAN": {"cell_angstrom": [10.5, 10.5, 30.0], "elements": "O Si O O O O O O O O O O O Si Si Si O O Si Si O O O O Si Si O Si Si O Si O Si O O O O Si O Si Si O O O Si O O O O O Si O O O O O O O Si O Si O Si O O Si Si Si Si O O O Hf O O Hf Hf O O O O O O O O O O O O Hf O O O Hf O Hf O O O O O O Hf O Hf O O Hf Hf Hf O O Hf O O O Hf Hf O O O O Hf O Hf Hf O Hf O Hf O Hf O O Hf Hf O O O Hf O O O Hf P O Sr O O O O O P O Sr O O O O O P O O P P P O O O", "tags": "0110011100010000110011011111000110010011100000101001011000011110001100111112112222211121222111121121222111221121222211221121212211222112221112121111111111111111111111111", "positions_angstrom": [[9.02, 7.674, 6.075], [9.959, 7.897, 11.21], [5.312, 8.377, 11.823], [6.569, 7.898, 8.685], [5.704, 0.952, 7.727], [4.42, 6.152, 12.759], [8.994, 3.678, 18.694], [2.6, 1.529, 9.91], [7.184, 9.766, 6.137], [5.627, 4.313, 5.509], [6.888, 3.154, 7.394], [1.432, 3.512, 10.638], [9.786, 10.264, 6.035], [10.114, 6.482, 6.413], [3.222, 9.884, 6.355], [6.782, 3.162, 5.766], [3.89, 1.704, 16.859], [4.33, 8.988, 16.682], [4.653, 4.762, 6.775], [9.652, 3.538, 6.05], [5.576, 6.152, 10.36], [0.619, 7.334, 10.288], [3.261, 10.345, 7.907], [5.762, 2.752, 9.772], [5.915, 3.672, 13.876], [2.058, 7.848, 9.74], [1.958, 9.456, 9.769], [5.036, 6.285, 14.268], [9.175, 4.836, 8.672], [6.327, 1.685, 5.275], [5.993, 0.391, 6.203], [7.393, 9.986, 10.314], [5.597, 8.978, 13.313], [0.166, 2.249, 5.908], [3.303, 5.57, 6.35], [1.372, 5.721, 12.038], [5.41, 5.811, 7.741], [2.508, 6.942, 6.767], [4.399, 9.832, 13.894], [5.435, 2.486, 11.327], [7.795, 8.732, 9.39], [2.224, 7.022, 8.36], [3.272, 8.268, 6.275], [9.987, 6.098, 8.005], [8.67, 9.215, 6.566], [1.891, 0.118, 5.734], [8.555, 7.728, 10.45], [4.352, 3.371, 7.611], [6.202, 1.165, 11.799], [10.084, 5.055, 5.603], [0.534, 0.724, 6.438], [9.775, 4.665, 10.17], [1.067, 7.062, 6.056], [2.047, 3.156, 12.925], [6.093, 3.634, 12.274], [8.748, 9.251, 8.187], [8.274, 3.358, 5.194], [9.363, 3.619, 7.633], [5.638, 2.512, 8.2], [3.885, 2.358, 11.664], [7.406, 0.135, 11.796], [6.202, 5.144, 14.434], [0.417, 4.532, 11.287], [4.597, 10.316, 5.635], [0.81, 0.624, 8.067], [6.348, 6.304, 8.941], [2.254, 2.29, 11.36], [4.628, 6.982, 11.382], [2.168, 0.381, 8.957], [7.698, 5.417, 8.936], [9.651, 3.804, 16.223], [3.226, 7.324, 10.697], [2.353, 5.528, 16.494], [0.764, 8.405, 18.395], [7.472, 9.068, 20.858], [2.171, 1.089, 24.028], [2.376, 0.597, 20.456], [5.725, 9.194, 18.73], [3.92, 7.488, 24.46], [3.92, 10.295, 24.4], [7.419, 10.296, 24.408], [7.422, 2.238, 24.459], [3.92, 5.045, 24.406], [2.526, 2.408, 19.64], [7.457, 3.703, 20.814], [0.891, 1.204, 11.727], [9.16, 5.092, 22.452], [9.828, 6.648, 19.407], [9.169, 7.813, 22.644], [9.17, 1.091, 24.03], [5.669, 10.34, 22.447], [7.028, 2.22, 17.114], [10.496, 10.381, 13.676], [5.874, 10.266, 20.31], [0.212, 8.557, 20.771], [2.171, 6.34, 24.033], [10.662, 2.042, 17.654], [8.884, 0.893, 11.998], [9.159, 10.34, 22.446], [1.608, 10.416, 16.202], [7.418, 5.047, 24.414], [5.669, 5.091, 22.451], [5.672, 1.09, 24.032], [2.638, 7.127, 17.419], [5.59, 5.431, 20.276], [3.916, 4.183, 20.798], [3.92, 2.236, 24.458], [0.421, 3.676, 22.932], [0.66, 10.441, 17.891], [2.106, 4.627, 19.998], [2.168, 5.087, 22.45], [5.32, 1.585, 19.53], [3.922, 8.925, 22.929], [2.171, 2.561, 22.641], [5.67, 7.812, 22.647], [2.168, 10.336, 22.445], [3.67, 10.56, 15.705], [8.98, 5.073, 20.37], [0.418, 10.295, 24.398], [0.421, 7.488, 24.458], [3.928, 9.591, 20.752], [0.456, 0.532, 20.046], [0.421, 8.924, 22.928], [1.734, 6.681, 19.99], [7.42, 3.681, 22.935], [9.088, 10.106, 20.221], [7.422, 7.489, 24.461], [3.921, 3.676, 22.932], [0.365, 4.076, 20.808], [7.146, 2.635, 19.095], [0.422, 2.236, 24.457], [9.169, 6.342, 24.036], [5.673, 2.563, 22.646], [7.394, 6.202, 20.237], [3.768, 8.403, 18.505], [5.671, 6.341, 24.036], [9.17, 2.564, 22.644], [0.419, 5.046, 24.403], [5.763, 4.073, 18.734], [4.093, 2.796, 18.396], [9.172, 9.936, 18.254], [2.17, 7.81, 22.643], [0.811, 6.069, 14.593], [7.42, 8.93, 22.932], [10.154, 3.516, 17.597], [9.962, 7.151, 12.697], [0.14, 1.833, 15.067], [3.17, 4.563, 18.084], [5.958, 0.495, 15.672], [4.524, 6.844, 19.563], [2.161, 3.64, 15.335], [5.859, 7.71, 14.367], [2.863, 2.892, 14.218], [2.757, 1.399, 14.347], [6.986, 9.039, 16.726], [3.889, 5.979, 15.324], [10.25, 9.484, 11.36], [7.093, 9.656, 13.053], [4.348, 3.326, 14.195], [0.742, 4.523, 18.04], [10.314, 0.244, 12.265], [8.409, 0.839, 15.544], [10.039, 4.591, 12.773], [7.086, 1.513, 15.747], [0.333, 5.921, 13.205], [0.53, 7.553, 19.617], [7.697, 0.998, 20.098], [6.876, 2.604, 14.622], [2.578, 10.195, 18.718]]}, "run_times": ["melt and quench of 2 cells with the learned potential PET-MAD, 64 runs (169 atoms): 3,320 to 8,867 s each on 4 vCPUs (AMD EPYC).", "r²SCAN relaxation, 127 runs (169 atoms): 142 to 1,340 s each on 16 vCPUs (AMD EPYC, Intel Xeon).", "HSE06 single point, 4 runs (169 atoms): 420 to 1,516 s each on 16 vCPUs (AMD EPYC, Intel Xeon)."]}